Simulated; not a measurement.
{"fragment": "Al(CH3CH(CH2)CH3)(Me-amd)", "formula": "AlC8H18N2", "abbreviations": {"CH3CH(CH2)CH3": "isobutyl, C4H9", "Me-amd": "N,N'-dimethylacetamidinate, C4H9N2"}, "face": "NiAl(110)", "about": "Part of a network of reactions for the thermal atomic layer deposition of NiAl on itself. The slab was cut from the crystal at rev-vdW-DF2's lattice (a = 2.881 Å), and is 6.2 Å thick, with its lowest 50% of atoms held and Al and Ni outermost. In rev-vdW-DF2 it had the lowest surface energy of 8 endings of 5 low-index faces that aren't polar, each in its smallest cell, at chemical potentials midway between those of the film's equilibria with its two neighbouring solids. In rev-vdW-DF2's tests of this slab with Cl, CO and an adatom, a finer k-mesh than the energies' moved an energy of adsorption by up to 0.02 eV (1.2%), a wider cell (where the site was the same) by 0.01 eV (1.1%), and more held layers by 0.04 eV (2.9%), where the percentages are of those energies' mean size.", "method": "Plane-wave PAW DFT. rev-vdW-DF2 made the structures and vibrations, from starts that learned potentials proposed, and r²SCAN+rVV10, optB88-vdW and RPBE are single points on those structures. optB88-vdW is close kin to rev-vdW-DF2, so their agreement shows little, and RPBE has no dispersion, so it binds large fragments too weakly. A star marks what is adsorbed. Each fragment is alone in its cell on a clean face, where a film that grows is crowded and rough. Energies are electronic, with no zero-point energy unless they say so. The slab is Al56Ni56, with its lowest 56 atoms held, in a cell of 1.64 nm² by 25 Å, with a dipole correction. Its k-mesh is 2×2 shifted for structures and 3×3 for energies, which are extrapolated from a Gaussian smearing of 0.2 eV. Each energy had a search for lower electronic states. rev-vdW-DF2's also tested for a magnet, and the other methods have spin only where it found one. Free molecules and solids were relaxed in rev-vdW-DF2 too, in cells and meshes of their own, and each method has one cutoff for them and the slab. Atoms count as bonded within 1.22 times the sum of their covalent radii plus 0.1 Å, and hollows of different stacking aren't told apart. Wavenumbers are with the slab held still, so by the reduced mass the stretch of a bond to one of its atoms is too low, by up to about half where that atom is much the lighter.", "search": "The learned potential PET-MAD relaxed 112 starts, which were made by docking it at random sites. It then tried 96 changes to the lowest. Another learned potential relaxed 144 more starts. DFT relaxed 4 of the proposed structures.", "known_errors": ["Against 9 binding energies of H, O and small molecules on Ru, Rh and Ir, derived from measurements, the mean absolute error was 0.33 eV (29% of the mean size) in rev-vdW-DF2, 0.49 (43%) in r²SCAN+rVV10, 0.33 (29%) in optB88-vdW and 0.29 (25%) in RPBE. In rev-vdW-DF2, all of them were too strong. RPBE's error is mostly that of NH₃ and two alkanes, which it binds too weakly or not at all. In rev-vdW-DF2, 7 differences between them of over 0.2 eV (0.61 on average) were 25% off, and 100% had the right sign. So rev-vdW-DF2 missed our pass mark (0.2 eV and 25%, with differences under 50% off and 85% right in sign). Trends between faces are barely tested. No measured case had a halogen, a precursor or a large ligand, or was on Mo or a compound.", "In all 26 whole reactions that were checked against tabulated enthalpies (of metal halides, carbonyls and RuO₄), all four methods put the way from the gaseous precursor to the film too far uphill, by a mean 1.6 to 1.9 eV a molecule (47% to 57% of the mean size). Their spread doesn't show this error, and how it's shared among the steps is unknown.", "A random 75 early fragments were searched again, about three times as hard and from another seed. In rev-vdW-DF2 that found a state over 0.1 eV lower (3% of a mean formation energy) in 6 of them, by at most 0.8 eV. The larger ones among them had had about 50 to 65 starts on PET-MAD, where later ones have 112."], "formation_energy_eV": {"reaction": "Al(solid) + 8 CH4(g) + 2 NH3(g) → Al(CH3CH(CH2)CH3)(Me-amd)* + 10 H2(g)", "rev-vdW-DF2": 4.18, "r²SCAN+rVV10": 4.92, "optB88-vdW": 3.82, "RPBE": 7.23, "range": "3.41 eV, 68% of their mean size (1.10 eV without RPBE)", "signs": "agree"}, "in_rev-vdW-DF2": {"bonded": "Al to 1 Al and 1 Ni; N to 1 Al", "bonds_to_the_slab_Å": {"Al1–Ni(s)": [2.35], "Al1–Al(s)": [2.94], "N25–Al(s)": [2.21]}, "own_bonds_Å": {"Al1–C2": 1.98, "C2–C5": 1.54, "C5–C7": 1.53, "C5–C11": 1.53, "Al1–N19": 1.99, "C15–N19": 1.45, "Al1–C20": 2.44, "N19–C20": 1.31, "C20–C21": 1.49, "Al1–N25": 2.02, "C20–N25": 1.39, "N25–C26": 1.47}, "bader_charge_e": 0.45, "bader_charges_e": {"Al1": 2.14, "C2": -0.66, "C5": 0.08, "C7": 0.02, "C11": 0.01, "C15": 0.33, "N19": -1.36, "C20": 0.95, "C21": 0.01, "N25": -1.43, "C26": 0.31}, "work_function_eV": {"clean": 4.87, "with_it": 3.95}, "d_band_centre_of_the_bonded_atoms_when_clean_eV": -1.54, "largest_move_of_a_slab_atom_Å": 0.23, "wavenumbers_cm-1": "18 44 48 59 70 73 74 90 117 124 128 151 162 191 223 239 244 254 267 277 308 315 341 374 410 435 543 557 594 629 653 788 801 897 924 932 938 988 1001 1031 1041 1087 1100 1117 1140 1141 1155 1177 1181 1305 1305 1307 1343 1351 1361 1384 1389 1401 1409 1417 1426 1434 1436 1437 1443 1446 1448 1452 1562 2817 2874 2901 2907 2918 2919 2919 2936 2958 2972 2979 2980 2990 2991 2991 2994 3011 3045", "poses_and_their_eV_above_it_on_the_structures_mesh": [["Al to 1 Al and 1 Ni; N to 1 Al", 0.0], ["Al to 2 Al and 2 Ni; N to 1 Al (×2)", 0.17]], "structure_Å": "Al1 0.00 0.00 2.14; C2 -0.47 1.37 3.50; H3 0.20 2.24 3.33; H4 -0.20 0.96 4.49; C5 -1.93 1.84 3.51; H6 -2.19 2.19 2.49; C7 -2.15 3.02 4.46; H8 -1.50 3.87 4.17; H9 -3.19 3.37 4.43; H10 -1.91 2.74 5.50; C11 -2.88 0.68 3.86; H12 -2.65 0.28 4.86; H13 -2.79 -0.15 3.13; H14 -3.93 1.01 3.85; C15 -0.94 -2.87 3.39; H16 -1.95 -2.65 3.01; H17 -0.65 -3.86 3.03; H18 -0.98 -2.88 4.49; N19 -0.04 -1.83 2.93; C20 1.27 -1.89 3.01; C21 2.08 -2.98 3.62; H22 1.49 -3.90 3.74; H23 2.96 -3.19 2.99; H24 2.44 -2.68 4.62; N25 1.85 -0.78 2.42; C26 3.06 -0.24 3.06; H27 2.91 -0.11 4.14; H28 3.94 -0.89 2.88; H29 3.27 0.74 2.62; Al(s) 2.04 -0.90 0.23; Ni(s) -0.34 -0.02 -0.19"}, "run_times": ["a search for a fragment's poses with the learned potential PET-MAD (141 atoms): 1,056 s on 16 vCPUs (AMD EPYC).", "relaxations with a learned potential, and not DFT (141 atoms): 34 s on one shared H100.", "rev-vdW-DF2 relaxation of a slab, 5 runs (112 to 141 atoms): 39 to 931 s each on 16 vCPUs (AMD EPYC, Intel Xeon).", "rev-vdW-DF2 single point on a slab, with a search for lower electronic states, 3 runs (112 to 141 atoms): 30 to 725 s each on 16 vCPUs (AMD EPYC, Intel Xeon).", "r²SCAN+rVV10 single point on a slab, with a search for lower electronic states, 2 runs (112 to 141 atoms): 181 to 598 s each on 16 vCPUs (AMD EPYC, Intel Xeon).", "optB88-vdW single point on a slab, with a search for lower electronic states, 2 runs (112 to 141 atoms): 49 to 84 s each on 16 vCPUs (AMD EPYC).", "RPBE single point on a slab, with a search for lower electronic states, 2 runs (112 to 141 atoms): 39 to 66 s each on 16 vCPUs (AMD EPYC).", "rev-vdW-DF2 force constants of an adsorbate by finite differences in the DFT code, 5 runs (141 atoms): 754 to 1,488 s each on 16 vCPUs (AMD EPYC, Intel Xeon)."]}